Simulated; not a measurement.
{"formula": "CaLaBiTe", "space_group": "R3m", "property": "band gap", "method": {"name": "HSE06, without phonons or spin–orbit coupling, but for the values that name the coupling", "program": "dft", "known_error": "In our tests on 56 compounds of Tl, Pb or Bi, HSE06 without spin–orbit coupling missed the measured gap by 0.5 eV on average, and was usually too wide."}, "notes": ["The change that spin–orbit coupling makes to the gap is from HSE06 made self-consistent with it.", "The gap with the coupling is the one to compare with measurement.", "In our tests on 16 gaps under 4 eV, HSE06 with the coupling was 0.2 eV narrower than measured on average, and it can be 1 eV narrower in an ionic crystal.", "Coordinates of k are in the reciprocal axes of the conventional cell.", "The remaining notes are on the crystal's structure and ground state.", "The ground state's two gaps alone don't show whether spin–orbit coupling has inverted the bands."], "structure": {"cell": {"a": 4.63, "c": 22.344}, "sites": [["Ca", "3a", 0, 0, 0], ["La", "3a", 0, 0, 0.4948], ["Bi", "3a", 0, 0, 0.7472], ["Te", "3a", 0, 0, 0.2498]], "relaxed_in": "r²SCAN+rVV10", "starting_structure": "a calculated one from the Alexandria database"}, "values": {"band_gap_eV": 0.64, "gap_type": "indirect", "valence_top_at": "Γ", "conduction_bottom_at": "zone-boundary point k = (0, 0.5, 1)", "least_direct_gap_eV": 1.38, "least_direct_gap_at": "zone-boundary point k = (0, 0.5, 1)", "band_gap_with_spin_orbit_eV": 0.14, "least_direct_gap_with_spin_orbit_eV": 0.97}, "ground_state": {"method": "r²SCAN+rVV10", "program": "dft", "energy_above_hull_meV_per_atom": 68, "band_gap_eV": 0.52, "band_gap_with_spin_orbit_eV": 0.09, "magnetic_order": "none"}, "run_times": {"this_property": ["HSE06 single point with band energies (4 atoms, 108 k-points, bands at 1 k-point): 14 s on 16 vCPUs (AMD EPYC).", "HSE06+SOC single point with band energies, 4 runs (4 atoms, 108 k-points): from 99 s (bands at 1 k-point) to 3.8 min (bands at 14 k-points) on 16 vCPUs (AMD EPYC), summing to 12 min.", "Together these used 3.3 vCPU-hours."]}}